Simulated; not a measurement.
{"formula": "KAgFe2Br8", "space_group": "P-3", "property": "altermagnetism and spin splitting", "method": {"name": "r²SCAN+U+rVV10 (U = 2.5 eV on Fe)", "program": "dft", "known_error": "Its classing of a given order agreed with a second analysis for all 137 antiferromagnets in our tests, so it is as sure as the calculated order and structure."}, "notes": ["These values belong to the calculated collinear order, which may well not be the real one, and another order would have others.", "The remaining notes are on the crystal's structure and ground state.", "In our tests on five chlorides and bromides, the gap in r²SCAN with a U was up to 1.5 eV too narrow.", "r²SCAN+U+rVV10 can choose the wrong magnetic order, or give one to a crystal that really has none."], "structure": {"cell": {"a": 6.671, "c": 9.528}, "sites": [["K", "1a", 0, 0, 0], ["Ag", "1b", 0, 0, 0.5], ["Fe", "2d", "1/3", "2/3", 0.2492], ["Br", "2d", "1/3", "2/3", 0.0029], ["Br", "6g", -0.0069, 0.3308, 0.3212]], "relaxed_in": "r²SCAN+U+rVV10 (U = 2.5 eV on Fe)", "starting_structure": "a calculated one from the Alexandria database"}, "values": {"is_altermagnet": false, "largest_spin_moment_within_a_sphere_μB": 3.86}, "ground_state": {"method": "r²SCAN+U+rVV10", "program": "dft", "energy_above_hull_meV_per_atom": 21, "magnetic_order": "antiferromagnetic"}, "notes_on_the_results": {"notes": ["In the calculated order, spins are opposed in 2/3 of the Fe–Fe pairs at 6.11 Å and in 1/3 at 6.14 Å. The real crystal's pattern can be another.", "It isn't an altermagnet, since a translation takes one spin's atoms to the other's, which makes the two spins' bands the same at every k-point. None of the orders that were searched is one."]}}